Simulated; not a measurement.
{"formula": "BaBeS2", "space_group": "Ama2", "property": "spin–orbit splittings at the band edges", "method": {"name": "r²SCAN with spin–orbit coupling", "program": "dft", "known_error": "In our tests on 11 semiconductors with no atom heavier than tellurium, r²SCAN's split-off energies were typically 5% under the measured ones (in Carrier and Wei, arXiv:cond-mat/0403409), while its gaps are usually too narrow, and its spin splittings have had only one test against measurement (Sakano et al., arXiv:1205.3005)."}, "notes": ["The bands, and so the gap, were made self-consistent with spin–orbit coupling, with no atom moved.", "Coordinates of k are in the reciprocal axes of the conventional cell.", "The remaining notes are on the crystal's structure and ground state.", "The gap in r²SCAN is typically 20 to 30% too narrow, by our tests."], "values": {"r²SCAN_gap_without_the_coupling_eV": 3.21, "r²SCAN_gap_with_the_coupling_eV": 3.2, "valence_top_at": "near k = (0, 0, 0.11)", "conduction_bottom_at": "near k = (0.38, 0, 0)", "valence_spin_splitting_meV": 0, "conduction_spin_splitting_meV": 1}, "structure": {"cell": {"a": 5.321, "b": 11.448, "c": 6.42}, "sites": [["Ba", "4b", 0.25, 0.1932, 0], ["Be", "4a", 0, 0, 0.3698], ["S", "4b", 0.25, 0.1133, 0.5291], ["S", "4b", 0.25, 0.4087, 0.6698]], "relaxed_in": "r²SCAN", "starting_structure": "a calculated one from the Alexandria database"}, "ground_state": {"method": "r²SCAN", "program": "dft", "energy_above_hull_meV_per_atom": 80, "magnetic_order": "none"}, "notes_on_the_results": {"notes": ["Without the coupling, neither edge is a threefold level that lies clear of the other bands, so no split-off energy is given.", "Spins at the valence edge: the band's two branches lie within 1 meV of each other. The edge lies 0.109 Å⁻¹ from Γ, where time reversal makes them meet, and 1.4 meV higher than the band there. That is more than the splitting, so the edge has been moved by something else, and no linear coefficient describes it.", "Spins at the conduction edge: the band's two branches lie within 1 meV of each other. The edge lies 0.148 Å⁻¹ from the zone-boundary point k = (0.5, 0, 0), where time reversal makes them meet, and 163 meV lower than the band there. That is more than the splitting, so the edge has been moved by something else, and no linear coefficient describes it."]}, "run_times": {"this_property": ["r²SCAN+SOC single point with band energies (8 atoms, 48 k-points, with a search for the band edges over many further k-points): 21 s on 16 vCPUs (Intel Xeon)."]}}